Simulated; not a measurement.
{"formula": "CuFeO(PO4)", "space_group": "Pnma", "property": "lattice thermal conductivity", "of": {"temperature_K": 600}, "method": {"name": "the phonons' Boltzmann equation with three-phonon, four-phonon and isotope scattering but none by spins, and wave-like tunnelling between branches, on forces from r²SCAN+U", "program": "The DFT code, phono3py 4.13 and FourPhonon 1.3, with our own scripts for the force constants", "known_error": "In our test of r²SCAN near 300 K on 7 crystals with such strongly damped phonons, it was typically a factor of 1.4 from the measured value, and mostly too low. None of those was a metal or a magnet, or held hydrogen."}, "notes": ["The conductivity is a mean over directions, for the perfect lattice as it is at 0 K, whether or not that survives to this temperature.", "The force constants were fitted to the forces in 22 randomly displaced supercells, with Born charges found by perturbation theory with PBEsol+U, on the crystal as relaxed in that, with a U of 7 eV on Cu and 3.5 eV on Fe.", "The strongest bonds set the cubic forces' share, which says little of a loosely held atom.", "The carriers' medians are weighted by the heat that each mode carries, and that of the free path needn't be the product of the other two. These medians follow whichever modes still carry the heat, so more scattering can raise them.", "Branches are counted from the lowest at each wavevector.", "The phonons' mesh has 175 wavevectors, and a listed mode's share of the heat is that of all its equivalent wavevectors together. The modes nearest Γ also stand for the longer waves that the mesh misses, so their shares, and those of the lowest frequencies, depend on the mesh. The four-phonon rates are sampled at random, so the lifetime and share of a mode that is scattered mostly that way can be far off.", "Tunnelling between branches is in the conductivity, and is left out of the shares of the heat and of the medians.", "The grains' walls are taken to scatter every phonon. The values by axis within one grain have the bulk crystal's tunnelling.", "An element's sites are numbered in the order in which the structure lists them.", "The heat capacity and the diffusivity too are the vibrations' alone.", "Wavevectors q are in the reciprocal axes of the conventional cell.", "The remaining notes are on the crystal's structure and ground state.", "r²SCAN+U can choose the wrong magnetic order, or give one to a crystal that really has none."], "caution": "Some of these results are doubtful; see the notes after them.", "structure": {"cell": {"a": 7.582, "b": 6.408, "c": 7.146}, "sites": [["Cu", "4a", 0, 0, 0], ["Fe", "4c", 0.1754, 0.25, 0.2871], ["P", "4c", 0.3919, 0.25, 0.869], ["O", "4c", 0.0684, 0.25, 0.5312], ["O", "4c", 0.236, 0.25, 0.0039], ["O", "4c", 0.415, 0.25, 0.3695], ["O", "8d", 0.1236, 0.5564, 0.2399]], "relaxed_in": "r²SCAN+U (U = 2.5 eV on Fe)", "starting_structure": "a measured one from the Crystallography Open Database"}, "values": {"conductivity_W_per_m_K": 2.7, "conductivity_by_axis_W_per_m_K": {"a": 1.8, "b": 3.4, "c": 2.8}, "isotopically_pure_conductivity_W_per_m_K": 2.7, "conductivity_in_100_nm_grains_W_per_m_K": 2.3, "conductivity_by_axis_within_one_100_nm_grain_W_per_m_K": {"a": 1.5, "b": 2.7, "c": 2.5}, "frequency_below_which_heat_is_carried_in_100_nm_grains_cm-1": {"50%": 76, "90%": 254}, "percent_of_heat_by_the_lowest_three_branches_in_100_nm_grains": 63, "lattice_thermal_diffusivity_mm2_per_s": 0.79, "isochoric_heat_capacity_MJ_per_m3_K": 3.38, "heat_carriers": {"median_free_path_nm": 15, "median_speed_km_per_s": 3.2, "median_lifetime_ps": 4.4, "percent_of_heat_capacity_that_carries_half_the_heat": 0.4}, "frequency_below_which_heat_is_carried_cm-1": {"50%": 68, "90%": 217}, "percent_of_heat_by_frequency_cm-1": {"0 to 50": 34, "50 to 100": 38, "100 to 150": 11, "150 to 200": 6, "200 to 250": 3, "250 to 300": 2, "300 to 350": 2, "over 350": 4}, "percent_of_heat_by_branch": {"1": 27, "2": 25, "3": 19, "4": 2, "5": 1, "6": 2, "7 to 96": 25}, "modes_that_carry_the_most_heat": [{"branch": 2, "at": "q = (0, 1/7, 0)", "equivalent_wavevectors": 2, "frequency_cm-1": 33, "speed_km_per_s": 4.3, "lifetime_ps": 26, "percent_of_heat": 5.1}, {"branch": 3, "at": "q = (0, 1/7, 0)", "equivalent_wavevectors": 2, "frequency_cm-1": 59, "speed_km_per_s": 7.6, "lifetime_ps": 7.9, "percent_of_heat": 4.9}, {"branch": 1, "at": "q = (0, 1/7, 0)", "equivalent_wavevectors": 2, "frequency_cm-1": 24, "speed_km_per_s": 3.2, "lifetime_ps": 43, "percent_of_heat": 4.8}, {"branch": 1, "at": "q = (1/5, 0, 0)", "equivalent_wavevectors": 2, "frequency_cm-1": 28, "speed_km_per_s": 3.2, "lifetime_ps": 34, "percent_of_heat": 4.7}, {"branch": 3, "at": "q = (1/5, 1/7, 0)", "equivalent_wavevectors": 4, "frequency_cm-1": 77, "speed_km_per_s": 6.5, "lifetime_ps": 4.8, "percent_of_heat": 4.3}, {"branch": 3, "at": "q = (0, 0, 1/5)", "equivalent_wavevectors": 2, "frequency_cm-1": 69, "speed_km_per_s": 7.2, "lifetime_ps": 5.3, "percent_of_heat": 4.0}, {"branch": 2, "at": "q = (0, 0, 1/5)", "equivalent_wavevectors": 2, "frequency_cm-1": 40, "speed_km_per_s": 4.1, "lifetime_ps": 14, "percent_of_heat": 3.5}, {"branch": 2, "at": "q = (1/5, 0, 1/5)", "equivalent_wavevectors": 4, "frequency_cm-1": 47, "speed_km_per_s": 3.5, "lifetime_ps": 9.9, "percent_of_heat": 2.9}], "heat_capacity_weighted_anharmonic_linewidth_percent_of_frequency": 4.3, "cubic_forces_at_classical_thermal_displacements_percent_of_harmonic": 21, "four_phonon_percent_of_heat_carrying_phonons_scattering": 17, "tunnelling_percent_of_conductivity": 28}, "ground_state": {"method": "r²SCAN+U", "program": "dft", "energy_above_hull_meV_per_atom": 0, "magnetic_order": "antiferromagnetic"}, "notes_on_the_results": {"notes": ["The forces are those of the antiferromagnetic state that was calculated, at 0 K. Its spins then have less symmetry than the crystal, so the fit averages the force constants over their domains, and misses the harmonic forces by 0.3%. Heat that the spins carry is left out, and so is their scattering of phonons. That scattering would lower the lattice's part, above all where the spins are disordered. In our test at 300 K, MnF₂, MnO and MnTe, and NiO and Fe₂O₃ with a U, came out at 0.7 to 1.4 times their measured conductivities, but Cr₂O₃ at 3.4 times.", "The conductivity would be 19% higher without four-phonon scattering, and unchanged in the relaxation-time approximation.", "Our own correction for the longest sound waves, which phono3py's mesh samples poorly, gives 13% of the conductivity.", "Tunnelling isn't calculated again for the mean values without four-phonon scattering, with one isotope of each element and in grains, but is held at 0.75 W/(m K).", "By the fitted force constants, the lowest optical mode at Γ is 90 cm⁻¹, with 38% of its kinetic energy on O (18% on O4 and 17% on O1), 34% on Cu and 24% on Fe; and the lowest mode of the waves that double the cell, at q = (1/2, 0, 0), is 68 cm⁻¹, moving the atoms mostly along b, with 33% of its kinetic energy on O (12% on O4), 32% on Cu, 22% on Fe and 13% on P.", "At 600 K its phonons are strongly damped. Heat then also shifts their frequencies, which is left out, and can change the value by a third or more.", "A separate calculation of its harmonic spectrum, by frozen waves, found no imaginary mode at its own wavevectors.", "The remaining notes are on the crystal's structure and ground state.", "In its magnetic order, a distortion shifts atoms by up to 0.02 Å, which is averaged out in the structure that is given.", "The crystal has moments on Cu, which has no U, and in our tests on such compounds the gap in r²SCAN+U was typically a third of HSE06's."]}, "run_times": {"this_property": ["Drawing of randomly displaced supercells: 6 s on 4 vCPUs (Intel Xeon).", "r²SCAN+U single point, 26 runs (spin-polarised): from 91 s (192 atoms, 3 k-points) to 14 min (256 atoms, 6 k-points) on 16 vCPUs, summing to 2.3 h.", "PBEsol+U single point, 3 runs (64 atoms, spin-polarised): from 36 s (18 k-points) to 79 s (60 k-points) on 16 vCPUs (AMD EPYC), summing to 2.8 min.", "PBEsol+U search for the lowest filling of the orbitals (64 atoms, 4 k-points, spin-polarised, light settings): 3.5 min on 4 vCPUs (AMD EPYC).", "PBEsol+U relaxation (64 atoms, 18 k-points, spin-polarised, 7 steps): 70 s on 16 vCPUs (AMD EPYC).", "PBEsol+U single point with band energies, 2 runs (64 atoms, 60 k-points, spin-polarised): 2.9 min (bands at 45 k-points) and 3.0 min (bands at 40 k-points) on 16 vCPUs (AMD EPYC).", "PBEsol+U DFPT permittivity and Born charges with their ground state (64 atoms, 24 k-points, 96-point k-mesh for the field's response in a reduced basis, spin-polarised): 27 min on 32 vCPUs (AMD EPYC).", "phono3py and FourPhonon, phonon Boltzmann transport with three-phonon scattering and randomly sampled four-phonon processes, after a fit of force constants to given forces (32 atoms, 175 three-phonon q-points): 6.9 min on 16 vCPUs (Intel Xeon).", "Together these used 56 vCPU-hours."]}}